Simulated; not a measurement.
{"series": "Capture at the levels of Mg_Si–V_Si in 4H-SiC", "what_changes": "the charge", "about": "These values are gathered from the members' own records, and the series may have further members that aren't given here. A pair of members is compared in the methods that have both. The methods disagree on it if two put it in opposite orders, each by more than any stated margin, and it's otherwise too close to tell if one is within that margin. Signs are counted likewise. A percentage is null where the mean size is within the margin. Agreement between methods doesn't show that they're right.", "quantities": [{"quantity": "the level above the valence band, in eV", "methods_and_checks": ["DFT, in supercells of 120 to 224 sites, with the screened hybrid HSE06, r²SCAN with 1/ε∞ of exact exchange (DD-r²SCAN), the middle-range hybrid HISS and plain r²SCAN. Each has its own band edges and its own curves, along the line between the two charges' minima. A small v is a vacancy. HSE06's levels passed their lab check, missing 55 measured ones, mostly in Si, Ge and GaN, by 0.13 eV on average (10% of the gap), while HISS's and r²SCAN's failed it. HSE06's differences within a host missed by 0.14 eV, nearly their own mean size, its only three in oxides were about 0.4 eV too shallow, and no gate oxide or silicon nitride was checked."], "members": [{"member": "(+1/0)", "note": "It lies on the hexagonal site of Si and the quasi-cubic site of Si.", "HSE06": 0.33, "DD-r²SCAN": 0.45, "HISS": 0.5, "r²SCAN": 0.07}, {"member": "(0/-1)", "note": "It lies on the hexagonal site of Si and the quasi-cubic site of Si.", "HSE06": 0.72, "DD-r²SCAN": 0.88, "HISS": 0.98, "r²SCAN": 0.47}, {"member": "(-1/-2)", "note": "It lies on the quasi-cubic site of Si and the quasi-cubic site of Si.", "HSE06": 2.01, "DD-r²SCAN": 2.14, "r²SCAN": 1.89}]}, {"quantity": "the mean of the two charges' relaxation energies, in eV", "methods_and_checks": ["DFT, in supercells of 120 to 224 sites, with the screened hybrid HSE06, r²SCAN with 1/ε∞ of exact exchange (DD-r²SCAN), the middle-range hybrid HISS and plain r²SCAN. Each has its own band edges and its own curves, along the line between the two charges' minima. A small v is a vacancy. These missed their lab check: 20 in HSE06, mostly in GaN, were too large by 0.17 eV on average (53% of their mean), as an offset and not a factor, though changes within a host were good to 28%."], "members": [{"member": "(+1/0)", "note": "It lies on the hexagonal site of Si and the quasi-cubic site of Si.", "DD-r²SCAN": 0.33, "r²SCAN": 0.23}, {"member": "(0/-1)", "note": "It lies on the hexagonal site of Si and the quasi-cubic site of Si.", "HSE06": 0.34, "DD-r²SCAN": 0.37, "HISS": 0.47}, {"member": "(-1/-2)", "note": "It lies on the quasi-cubic site of Si and the quasi-cubic site of Si.", "HSE06": 0.36, "DD-r²SCAN": 0.36, "HISS": 0.4}]}, {"quantity": "the classical barrier to capturing an electron, in eV, where the level is in the gap and the curves give one under 2.5", "methods_and_checks": ["DFT, in supercells of 120 to 224 sites, with the screened hybrid HSE06, r²SCAN with 1/ε∞ of exact exchange (DD-r²SCAN), the middle-range hybrid HISS and plain r²SCAN. Each has its own band edges and its own curves, along the line between the two charges' minima. A small v is a vacancy. These missed their lab check: half of 16 in HSE06 were 0.12 to 2.3 eV where the measured activation energy is under 0.09, so a high one doesn't show that the real capture is slow."], "members": [{"member": "(+1/0)", "note": "It lies on the hexagonal site of Si and the quasi-cubic site of Si. HSE06's is over 2.5."}, {"member": "(0/-1)", "note": "It lies on the hexagonal site of Si and the quasi-cubic site of Si."}, {"member": "(-1/-2)", "note": "It lies on the quasi-cubic site of Si and the quasi-cubic site of Si."}]}, {"quantity": "the classical barrier to capturing a hole, in eV, where the level is in the gap and the curves give one under 2.5", "methods_and_checks": ["DFT, in supercells of 120 to 224 sites, with the screened hybrid HSE06, r²SCAN with 1/ε∞ of exact exchange (DD-r²SCAN), the middle-range hybrid HISS and plain r²SCAN. Each has its own band edges and its own curves, along the line between the two charges' minima. A small v is a vacancy. These missed their lab check: half of 16 in HSE06 were 0.12 to 2.3 eV where the measured activation energy is under 0.09, so a high one doesn't show that the real capture is slow."], "members": [{"member": "(+1/0)", "note": "It lies on the hexagonal site of Si and the quasi-cubic site of Si. HSE06's rests on an extended curve.", "HSE06": 0.0, "DD-r²SCAN": 0.02, "HISS": 0.01, "r²SCAN": 0.03}, {"member": "(0/-1)", "note": "It lies on the hexagonal site of Si and the quasi-cubic site of Si. HSE06's, DD-r²SCAN's and HISS's rest on an extended curve."}, {"member": "(-1/-2)", "note": "It lies on the quasi-cubic site of Si and the quasi-cubic site of Si."}]}]}